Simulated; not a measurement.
{"formula": "V5Zn2C3", "space_group": "R-3m", "property": "Bader charges", "method": {"name": "r²SCAN, with Bader's analysis of the density", "program": "our DFT code", "known_error": "In our tests on over 100 crystals, our DFT code's and VASP's mean charges of an element differed by 0.01 e in the median, and by about 0.3 e at most, in perchlorates, where our DFT code's match a calculation with all the electrons."}, "notes": ["Sites are numbered by element in the order of the structure's list, and are given only where an element's atoms differ by 0.05 e or more.", "A Bader charge is not an oxidation state: in a salt it's usually smaller, and in an alloy it also counts how the atoms share the space.", "Our own script averages the atoms' charges, and gives any maximum of the density on a bond between two like atoms of a non-metal or metalloid to those atoms.", "Electrons between the atoms, as in an electride, count as an atom's unless the density has a maximum there."], "structure": {"cell": {"a": 2.918, "c": 45.854}, "sites": [["V", "3a", 0, 0, 0], ["V", "6c", 0, 0, 0.1903], ["V", "6c", 0, 0, 0.2841], ["Zn", "6c", 0, 0, 0.0963], ["C", "3b", 0, 0, 0.5], ["C", "6c", 0, 0, 0.3605]], "relaxed_in": "r²SCAN", "starting_structure": "a calculated one, made by putting other elements into a structure from the Materials Project or the Crystallography Open Database and relaxing it with the learned potential PET-OMat"}, "values": {"mean_charges_e": {"V": 1.27, "Zn": -0.53, "C": -1.76}, "charges_of_unlike_sites_e": {"V1": 1.54, "V2": 1.2, "V3": 1.21, "C1": -1.83, "C2": -1.73}, "mean_basin_volumes_Å3": {"V": 9.3, "Zn": 17.2, "C": 10.5}}, "ground_state": {"method": "r²SCAN", "program": "our DFT code", "energy_above_hull_meV_per_atom": 16, "magnetic_order": "none"}, "run_times": {"this_property": ["Our DFT code, r²SCAN single point with Bader charges (10 atoms, 968 k-points): 36 s on 4 vCPUs (AMD EPYC)."]}}